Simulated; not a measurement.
{"series": "Ions by the loss of H from fluoroethylenes, in the gas", "what_changes": "the number and places of the fluorines", "about": "These values are gathered from the members' own records, and the series may have further members that aren't given here. A pair of members is compared in the methods that have both. The methods disagree on it if two put it in opposite orders, each by more than any stated margin, and it's otherwise too close to tell if one is within that margin. Signs are counted likewise. A percentage is null where the mean size is within the margin. Agreement between methods doesn't show that they're right.", "quantities": [{"quantity": "the threshold at 0 K of dissociative attachment, with the electron on what is lost, in eV", "methods_and_checks": ["A threshold is the least energy that an electron has to bring for the parts at rest, with no barrier or resonance calculated, and a negative one means that the step gives out energy. Single points in PySCF, in a triple-zeta basis with diffuse functions (quadruple zeta for CCSD(T)), on ωB97X-D3(BJ) structures, with a shared spin–orbit shift and, unless the value is vertical, zero-point energy. A member may never have been made. Each ion has the lowest form that any start reached. Other isomers weren't searched for, and may lie lower. Thresholds of attachment aren't checked against measurements."], "members": [{"member": "e⁻ + C2H4 → C2H3 + H⁻", "ωB97M-V": 3.94, "PBE0-D3(BJ)": 3.97, "r²SCAN-D4": 3.79, "B2GP-PLYP-D3(BJ)": 4.13, "CCSD(T)": 3.98}, {"member": "e⁻ + C2H3F → CH2=CF + H⁻", "ωB97M-V": 4.04, "PBE0-D3(BJ)": 4.03, "r²SCAN-D4": 3.86, "B2GP-PLYP-D3(BJ)": 4.22, "CCSD(T)": 4.06}, {"member": "e⁻ + C2H3F → CHF=CH + H⁻", "ωB97M-V": 4.15, "PBE0-D3(BJ)": 4.18, "r²SCAN-D4": 4.01, "B2GP-PLYP-D3(BJ)": 4.34, "CCSD(T)": 4.18}, {"member": "e⁻ + C2HF3 → C2F3 + H⁻", "ωB97M-V": 4.28, "PBE0-D3(BJ)": 4.27, "r²SCAN-D4": 4.11, "B2GP-PLYP-D3(BJ)": 4.47, "CCSD(T)": 4.3}], "agreement": {"margin": 0.05, "all methods": {"on_each_member's_sign": {"agree": 4, "disagree": 0}, "on_each_pair's_order": {"agree": 6, "disagree": 0}}, "PBE0-D3(BJ) against ωB97M-V": {"on_each_member's_sign": {"agree": 4, "disagree": 0}, "on_each_pair's_order": {"agree": 6, "disagree": 0}, "mean_difference": 0.01, "mean_absolute_difference_as_percent_of_the_mean_size": 0.5, "mean_absolute_difference_in_changes_between_members_as_percent_of_their_mean_size": 14.2}, "r²SCAN-D4 against ωB97M-V": {"on_each_member's_sign": {"agree": 4, "disagree": 0}, "on_each_pair's_order": {"agree": 6, "disagree": 0}, "mean_difference": -0.16, "mean_absolute_difference_as_percent_of_the_mean_size": 3.9, "mean_absolute_difference_in_changes_between_members_as_percent_of_their_mean_size": 12.4}, "B2GP-PLYP-D3(BJ) against ωB97M-V": {"on_each_member's_sign": {"agree": 4, "disagree": 0}, "on_each_pair's_order": {"agree": 6, "disagree": 0}, "mean_difference": 0.187, "mean_absolute_difference_as_percent_of_the_mean_size": 4.6, "mean_absolute_difference_in_changes_between_members_as_percent_of_their_mean_size": 2.7}, "CCSD(T) against ωB97M-V": {"on_each_member's_sign": {"agree": 4, "disagree": 0}, "on_each_pair's_order": {"agree": 6, "disagree": 0}, "mean_difference": 0.0275, "mean_absolute_difference_as_percent_of_the_mean_size": 0.7, "mean_absolute_difference_in_changes_between_members_as_percent_of_their_mean_size": 6.2}}}, {"quantity": "the threshold at 0 K of dissociative ionisation, in eV", "methods_and_checks": ["A threshold is the least energy that an electron has to bring for the parts at rest, with no barrier or resonance calculated, and a negative one means that the step gives out energy. Single points in PySCF, in a triple-zeta basis with diffuse functions (quadruple zeta for CCSD(T)), on ωB97X-D3(BJ) structures, with a shared spin–orbit shift and, unless the value is vertical, zero-point energy. A member may never have been made. Each ion has the lowest form that any start reached. Other isomers weren't searched for, and may lie lower. The check that follows covers only the members that are marked as within it. On 16 measured thresholds of dissociative ionisation (of halomethanes, three hydrides and three carbonyls), ωB97M-V is off by a mean of 0.25 eV (2.1%), which passes the limit of 3% that was set beforehand, as do its trends."], "members": [{"member": "e⁻ + C2H4 → C2H3⁺ + H + 2 e⁻", "note": "It's within the check.", "ωB97M-V": 13.15, "PBE0-D3(BJ)": 13.25, "r²SCAN-D4": 13.22, "B2GP-PLYP-D3(BJ)": 13.21, "CCSD(T)": 13.32}, {"member": "e⁻ + C2H3F → CH2=CF⁺ + H + 2 e⁻", "note": "It's within the check.", "ωB97M-V": 13.44, "PBE0-D3(BJ)": 13.44, "r²SCAN-D4": 13.41, "B2GP-PLYP-D3(BJ)": 13.5, "CCSD(T)": 13.61}, {"member": "e⁻ + C2H3F → CHF=CH⁺ (rearranged) + H + 2 e⁻", "note": "CHF=CH⁺ has 1 stretched or broken C–H bond (2.04 Å) and 1 new C–H contact at a bonding distance (1.09 Å). So this value isn't comparable with an intact ion's.", "ωB97M-V": 13.44, "PBE0-D3(BJ)": 13.44, "r²SCAN-D4": 13.41, "B2GP-PLYP-D3(BJ)": 13.5, "CCSD(T)": 13.61}, {"member": "e⁻ + C2HF3 → C2F3⁺ + H + 2 e⁻", "note": "It's within the check. The singlet of C2F3⁺ lies too close to its triplet to be sure of its spin.", "ωB97M-V": 14.92, "PBE0-D3(BJ)": 14.69, "r²SCAN-D4": 14.49, "B2GP-PLYP-D3(BJ)": 14.91, "CCSD(T)": 15.13}], "agreement": {"margin": 0.05, "all methods": {"on_each_member's_sign": {"agree": 4, "disagree": 0}, "on_each_pair's_order": {"agree": 5, "disagree": 0, "too_close_to_tell": 1}}, "PBE0-D3(BJ) against ωB97M-V": {"on_each_member's_sign": {"agree": 4, "disagree": 0}, "on_each_pair's_order": {"agree": 5, "disagree": 0, "too_close_to_tell": 1}, "mean_difference": -0.0325, "mean_absolute_difference_as_percent_of_the_mean_size": 0.6, "mean_absolute_difference_in_changes_between_members_as_percent_of_their_mean_size": 18.6}, "r²SCAN-D4 against ωB97M-V": {"on_each_member's_sign": {"agree": 4, "disagree": 0}, "on_each_pair's_order": {"agree": 5, "disagree": 0, "too_close_to_tell": 1}, "mean_difference": -0.105, "mean_absolute_difference_as_percent_of_the_mean_size": 1.0, "mean_absolute_difference_in_changes_between_members_as_percent_of_their_mean_size": 28.2}, "B2GP-PLYP-D3(BJ) against ωB97M-V": {"on_each_member's_sign": {"agree": 4, "disagree": 0}, "on_each_pair's_order": {"agree": 5, "disagree": 0, "too_close_to_tell": 1}, "mean_difference": 0.0425, "mean_absolute_difference_as_percent_of_the_mean_size": 0.3, "mean_absolute_difference_in_changes_between_members_as_percent_of_their_mean_size": 4.0}, "CCSD(T) against ωB97M-V": {"on_each_member's_sign": {"agree": 4, "disagree": 0}, "on_each_pair's_order": {"agree": 5, "disagree": 0, "too_close_to_tell": 1}, "mean_difference": 0.18, "mean_absolute_difference_as_percent_of_the_mean_size": 1.3, "mean_absolute_difference_in_changes_between_members_as_percent_of_their_mean_size": 2.3}}}, {"quantity": "the threshold at 0 K of dissociative attachment, with the electron on what remains, in eV", "methods_and_checks": ["A threshold is the least energy that an electron has to bring for the parts at rest, with no barrier or resonance calculated, and a negative one means that the step gives out energy. Single points in PySCF, in a triple-zeta basis with diffuse functions (quadruple zeta for CCSD(T)), on ωB97X-D3(BJ) structures, with a shared spin–orbit shift and, unless the value is vertical, zero-point energy. A member may never have been made. Each ion has the lowest form that any start reached. Other isomers weren't searched for, and may lie lower. Thresholds of attachment aren't checked against measurements."], "members": [{"member": "e⁻ + C2H4 → C2H3⁻ + H", "ωB97M-V": 4.0, "PBE0-D3(BJ)": 4.03, "r²SCAN-D4": 4.01, "B2GP-PLYP-D3(BJ)": 4.04, "CCSD(T)": 4.03}, {"member": "e⁻ + C2H3F → CH2=CF⁻ + H", "ωB97M-V": 3.22, "PBE0-D3(BJ)": 3.31, "r²SCAN-D4": 3.27, "B2GP-PLYP-D3(BJ)": 3.27, "CCSD(T)": 3.27}, {"member": "e⁻ + C2H3F → CHF=CH⁻ + H", "ωB97M-V": 3.34, "PBE0-D3(BJ)": 3.37, "r²SCAN-D4": 3.3, "B2GP-PLYP-D3(BJ)": 3.34, "CCSD(T)": 3.35}, {"member": "e⁻ + C2HF3 → C2F3⁻ + H", "ωB97M-V": 2.62, "PBE0-D3(BJ)": 2.73, "r²SCAN-D4": 2.68, "B2GP-PLYP-D3(BJ)": 2.66, "CCSD(T)": 2.64}], "agreement": {"margin": 0.05, "all methods": {"on_each_member's_sign": {"agree": 4, "disagree": 0}, "on_each_pair's_order": {"agree": 5, "disagree": 0, "too_close_to_tell": 1}}, "PBE0-D3(BJ) against ωB97M-V": {"on_each_member's_sign": {"agree": 4, "disagree": 0}, "on_each_pair's_order": {"agree": 6, "disagree": 0}, "mean_difference": 0.065, "mean_absolute_difference_as_percent_of_the_mean_size": 2.0, "mean_absolute_difference_in_changes_between_members_as_percent_of_their_mean_size": 7.0}, "r²SCAN-D4 against ωB97M-V": {"on_each_member's_sign": {"agree": 4, "disagree": 0}, "on_each_pair's_order": {"agree": 5, "disagree": 0, "too_close_to_tell": 1}, "mean_difference": 0.02, "mean_absolute_difference_as_percent_of_the_mean_size": 1.2, "mean_absolute_difference_in_changes_between_members_as_percent_of_their_mean_size": 8.0}, "B2GP-PLYP-D3(BJ) against ωB97M-V": {"on_each_member's_sign": {"agree": 4, "disagree": 0}, "on_each_pair's_order": {"agree": 6, "disagree": 0}, "mean_difference": 0.0325, "mean_absolute_difference_as_percent_of_the_mean_size": 1.0, "mean_absolute_difference_in_changes_between_members_as_percent_of_their_mean_size": 3.5}, "CCSD(T) against ωB97M-V": {"on_each_member's_sign": {"agree": 4, "disagree": 0}, "on_each_pair's_order": {"agree": 6, "disagree": 0}, "mean_difference": 0.0275, "mean_absolute_difference_as_percent_of_the_mean_size": 0.8, "mean_absolute_difference_in_changes_between_members_as_percent_of_their_mean_size": 3.1}}}]}